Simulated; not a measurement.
{"formula": "NiO", "space_group": "Fm-3m", "property": "the optical frequencies, with the atoms that move in each", "method": {"name": "lattice dynamics at Γ, starting from the crystal as relaxed in BLYP", "program": "our DFT code", "run_in": "BLYP", "as_run": ["Our DFT code calculated the vibrations at Γ by perturbation theory in BLYP, for the relaxed crystal, in its magnetic order and averaged over that order's domains."], "in_general": "The harmonic frequencies at the zone centre of the primitive cell are calculated in the ground state's own method and magnetic order, for a metal or an insulator. They leave out the longitudinal shift, anharmonicity and the rest of the zone, so they can't show that a crystal is stable. Against 15 or more crystals' measurements, r²SCAN's and HSE06's highest frequency was typically 2 or 3% off, more if soft. Our DFT code gives the force constants, or VASP the forces on displaced atoms, from which our own scripts take them. The scripts impose the crystal's symmetry and the acoustic sum rule, and find the modes."}, "notes": ["Our DFT code calculated the vibrations at Γ by perturbation theory in BLYP, for the relaxed crystal, in its magnetic order and averaged over that order's domains."], "structure": {"cell": {"a": 4.252}, "sites": [["Ni", "4a", 0, 0, 0], ["O", "4b", 0.5, 0.5, 0.5]], "relaxed_in": "BLYP", "starting_structure": "a measured one from the Crystallography Open Database"}, "values": {"lowest_optical_vibration_at_Γ_in_cm⁻¹": 302, "highest_vibration_at_Γ_without_the_longitudinal_shift_in_cm⁻¹": 302}, "notes_on_the_results": {"notes": ["Optical vibrations at Γ in cm⁻¹: 302 (×3). Its kinetic energy is 79% O and 21% Ni. In a polar crystal these are the transverse frequencies.", "Each element's frequency in cm⁻¹, if one of its atoms moved in every primitive cell, all in step, with the other atoms held, as a root mean square over sites and directions: Ni 140 and O 268. That leaves out the forces between an atom and its own copies, the nearest 3.0 Å away, so an atom that moved alone could be far faster. The root mean square of all the frequencies at Γ, with the three acoustic ones as zero, is 214 cm⁻¹."]}, "run_times": {"this_calculation": ["Our DFT code, BLYP DFPT Γ-point phonons with their ground state (4 atoms, 500 k-points, spin-polarised): 41 s on 4 vCPUs (Intel Xeon)."]}}